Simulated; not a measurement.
{"formula": "V3PtN", "space_group": "C2/m", "property": "Bader charges", "method": {"name": "r²SCAN, with Bader's analysis of the density", "program": "our DFT code", "known_error": "In our tests on over 100 crystals, our DFT code's and VASP's mean charges of an element differed by 0.01 e in the median, and by about 0.3 e at most, in perchlorates, where our DFT code's match a calculation with all the electrons."}, "notes": ["Sites are numbered by element in the order of the structure's list, and are given only where an element's atoms differ by 0.05 e or more.", "A Bader charge is not an oxidation state: in a salt it's usually smaller, and in an alloy it also counts how the atoms share the space.", "Our own script averages the atoms' charges, and gives any maximum of the density on a bond between two like atoms of a non-metal or metalloid to those atoms.", "Electrons between the atoms, as in an electride, count as an atom's unless the density has a maximum there.", "The values leave out spin–orbit coupling.", "The remaining notes are on the crystal's structure and ground state.", "r²SCAN can give a metal moments that are too large, or that the real one lacks, and can choose the wrong order."], "values": {"mean_charges_e": {"V": 1.0, "Pt": -1.26, "N": -1.73}, "charges_of_unlike_sites_e": {"V1": 0.84, "V2": 1.09, "V3": 1.06}, "mean_basin_volumes_Å3": {"V": 10.2, "Pt": 19.9, "N": 9.3}}, "structure": {"cell": {"a": 10.142, "b": 2.784, "c": 9.661, "beta": 118.89}, "sites": [["V", "4i", 0.1139, 0, 0.1404], ["V", "4i", 0.1275, 0, 0.6363], ["V", "4i", 0.3724, 0, 0.1072], ["Pt", "4i", 0.3848, 0, 0.6066], ["N", "4i", 0.2554, 0, 0.8706]], "relaxed_in": "r²SCAN", "starting_structure": "a calculated one from the Alexandria database"}, "ground_state": {"method": "r²SCAN", "program": "our DFT code", "energy_above_hull_meV_per_atom": 91, "magnetic_order": "antiferromagnetic"}, "notes_on_the_results": {"notes": ["The remaining notes are on the crystal's structure and ground state.", "The crystal lies 91 meV per atom above another structure of this formula, one built by analogy with a form of Mn₃PtN, in space group Pm-3m."]}, "run_times": {"this_property": ["Our DFT code, r²SCAN single point with Bader charges (20 atoms, 400 k-points, spin-polarised): 8.6 min on 16 vCPUs (Intel Xeon)."]}}